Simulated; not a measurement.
{"material": "amorphous SiO₂/largely crystalline HfO₂ with an oxide layer of U, at 3.6×10¹⁴ cations/cm²", "family": "thinner and thicker dipole layers between amorphous silica and largely crystalline hafnia", "design": {"dopant": "U", "codopant": null, "share": 50, "cations": 4}, "added_cations_1e14_per_cm2": {"U": 3.63}, "method": "Learned potentials made this structure. NEP89 quenched the two films, and PET-MAD relaxed them, and then, with every mass set to 25 u, melted the middle of the stack at 5000 K, held it at 3200 K for 4.5 ps, cooled it to 1400 K in 9 ps and then to 100 K, and relaxed it. r²SCAN in our DFT code at 500 eV (PAW, Γ point, dipole correction) then relaxed it for up to 12 steps, towards 0.12 eV/Å. Atoms tagged 0 stayed where the potentials put them, and those tagged 2 moved as one body. The undoped stacks' and crystalline oxides' values were calculated beforehand in our DFT code, with the same PAW files. A threshold shift is the vacuum step of a blank, which is the same stack with a layer of HfO₂, less this stack's. The blank's layer has as many cations as this one. What HSE06 adds to the blank is taken from a blank with eight. No cell was tested for whether bonds still join the silica to the hafnia.", "check_against_measurements": {"summary": "At these doses this method failed its check, on La, Al and Y. With 4 cations their shifts from the blank were 0.165 V off (root mean square), where predicting no shift gives 0.166, and with 12 they were 0.37 V off, against 0.29. From the stack with no layer, which wasn't the check's zero, they were 0.05 and 0.20 V off. At both doses the three came out in the measured order, and differences between them were 0.04 and 0.31 V off, against 0.26 and 0.47 for predicting none. The measured values were interpolated or scaled from other doses. The other elements, and the gap, thickness and energy, are unchecked.", "properties": {}}, "limits": "There is no silicon channel, gate metal or fixed charge, and the layer was put at the interface by hand. The potentials have no explicit long-range electrostatics. PET-MAD's energies favour large dipoles more than r²SCAN's do, so it probably exaggerates differences between layers. The slab's free faces can set its gap. The melt's height is fixed by an assumed volume for each oxide, which the added thickness mostly repeats.", "zero_of_the_shifts": "The blank only adds HfO₂ to HfO₂, which should shift nothing, yet its vacuum step lies 0.21 ± 0.05 V from that of the stack with no layer, for an unknown cause. So the zero of these shifts is unsure by about that much, and those from the blank were mostly more negative than the measured ones.", "cells": 122, "threshold_shift_V": {"mean": -0.295, "standard_error": 0.068}, "added_thickness_angstrom": {"mean": 2.065, "standard_error": 0.024}, "slab_gap_r2SCAN_plus_HSE06_opening_eV": {"mean": 2.751, "standard_error": 0.05}, "energy_per_cation_from_crystalline_oxide_eV": {"mean": 0.389, "standard_error": 0.058}, "single_cells_shifts_V": [-1.13, -0.11, 0.41, -0.99, -0.79, -0.29, -1.3, 0.45, -0.26, -0.68, 0.11, -0.39, -0.68, -1.67, -0.02, 0.61, -0.63, -0.4, 0.89, 0.38, -0.4, -0.66, -0.85, -1.2, 0.08, -0.91, -1.27, -0.99, -0.73, -0.67, -1.21, -0.38, -0.59, -0.58, 0.07, 0.27, 0.25, -1.45, -1.57, 0.01, 0.03, -1.15, -0.7, 0.35, 0.92, 0.12, 0.01, 0.7, -1.86, -0.88, 0.49, -0.41, 0.56, -0.38, -0.2, 0.06, -1.18, -1.25, 0.24, -0.04, -1.1, 1.16, -0.2, 1.0, 0.85, -0.13, -0.38, -1.47, 1.2, -0.44, -1.1, 0.47, 1.1, -0.58, -0.64, -1.81, -0.62, 1.86, -0.76, -0.42, -0.47, -0.16, -0.8, -0.47, -0.52, 2.15, 0.51, -0.29, -0.41, 0.76, -0.1, -1.09, -0.36, -0.45, -0.54, 0.31, -0.73, 0.48, 1.11, -0.41, -1.11, -0.55, 0.19, -0.04, -0.11, -0.49, -1.03, -1.88, -0.19, -0.0, -0.3, 0.29, -0.84, -1.17, 0.01, -0.86, -0.4, 0.38, -0.98, -0.27, 0.45, 0.2], "report": "Means over 122 cells, each ± its standard error. Learned potentials melted, quenched and relaxed them, and r²SCAN relaxed their middles further.\nLeft out: 6 because the gap was under 0.2 eV.\nThreshold shift from the blank: −0.30 ± 0.07 V. Single cells scatter by 0.75 V, with quartiles of −0.78, −0.39 and +0.17 V.\nThat is a dipole of −0.22 ± 0.05 D for each added cation, counted positive where the hafnia's side is positive.\nFrom the stack with no layer, the shift would be −0.09 ± 0.06 V. At this dose that zero came nearer the measurements, on the three elements that were compared.\nFormal ionic charges on the same atoms, with no electronic screening, would give −0.95 ± 0.35 V from the blank.\nIn 4 of the cells, HSE06 at fixed atoms moves the shift by −0.03 ± 0.01 V. That isn't included.\nNo measured shift was compared for U.\nU: effective coordination number 4.4, with U–O bonds of 2.00 Å. Of its oxygens, 25% also bind Si and 60% Hf. Its depths have a standard deviation of 1.8 Å.\nAgainst the stack with no layer, Si–O–Si bridges change by −1.4 ± 0.2 a cell, and oxygens on just one Si by +2.8 ± 0.4. Against the blank, whose HfO₂ itself opens about two bridges, they change by +0.1 ± 0.2 and −0.2 ± 0.4.\nThickness added to the stack with no layer: +2.07 ± 0.02 Å. The melt was held 2.01 Å taller, by an assumed 55.4 Å³ for each added cation with its oxygen, so this thickness mostly repeats an input.\nGap of the whole slab: 2.75 ± 0.05 eV, against 5.13 in the blank. It is r²SCAN's mean of 1.35 eV, plus the 1.40 eV that HSE06 adds in 4 of the cells.\nIn r²SCAN the highest filled state lies 93% on O, with 54% in the two unmelted outer layers. In r²SCAN the lowest empty state lies 89% on U, 10% on O, with 0% in the two unmelted outer layers. A state's shares are as our DFT code divides it among the atoms, and another division would give other shares.\nEnergy to take in a cation from UO₃ (space group 19, relaxed in r²SCAN in VASP): +0.39 ± 0.06 eV. It includes what the fast quench leaves in the glass.\nThe blank's layer has as many cations as this one. What HSE06 adds to the blank is taken from a blank with eight. No cell was tested for whether bonds still join the silica to the hafnia.\nr²SCAN's root mean square force on the melted atoms was 0.36 eV/Å before it relaxed them. The largest force left in a cell has a median of 0.10 eV/Å, and is at most 2.37.", "run_times": ["melt and quench of 2 cells with the learned potential PET-MAD, 64 runs (160 atoms): 1,976 to 4,891 s each on 4 vCPUs (AMD EPYC, Intel Xeon).", "r²SCAN relaxation in our DFT code, 128 runs (160 atoms): 357 to 4,882 s each on 16 vCPUs (AMD EPYC, Intel Xeon).", "HSE06 single point in our DFT code, 4 runs (160 atoms): 571 to 777 s each on 16 vCPUs (AMD EPYC)."]}